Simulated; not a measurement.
{"formula": "Li2BaMg2Ge2", "space_group": "R-3m", "property": "optical response and colour of a metal", "method": {"name": "r²SCAN", "program": "dft", "known_error": "In our tests on 21 metals, its reflectance near 633 nm missed the measured one by 4 percentage points in the median, but by 19 to 28 in copper, TiN and AuAl₂, and in an earlier test by 38 in VN."}, "notes": ["The spectrum is that of independent particles, without local fields or spin–orbit coupling. The free electrons' damping isn't calculated, but taken as 0.1 eV. The transitions between bands are smeared by 0.1 eV, and their lifetimes, which would smooth peaks and dips, are left out.", "A reflectance is a flat surface's at normal incidence, and the colour is that of its mirror reflection in daylight. They and ε are means over polarisations. The film is free-standing and has that mean ε, and the sunlight is AM1.5G. The sphere is far smaller than the wavelength, and a value for a range is a mean over photon energy. The dip is the lowest clear local minimum from 390 to 750 nm, and its place is only rough."], "caution": "Some of these results are doubtful; see the notes after them.", "structure": {"cell": {"a": 4.592, "c": 26.227}, "sites": [["Li", "6c", 0, 0, 0.4303], ["Ba", "3a", 0, 0, 0], ["Mg", "6c", 0, 0, 0.1359], ["Ge", "6c", 0, 0, 0.2422]], "relaxed_in": "r²SCAN", "starting_structure": "a measured one from the Crystallography Open Database"}, "values": {"unscreened_plasma_energy_of_free_electrons_eV": null, "polarisation_of_plasmon_and_onset": "none, as they are those of the mean ε", "lowest_plasmon_eV": null, "interband_onset_eV": 0.87, "reflectance_percent": {"450 nm": 43, "550 nm": 44, "633 nm": 45, "650 nm": 44}, "permittivity_at_633_nm": {"ε1": 14, "ε2": 16}, "dip_in_reflectance": {"wavelength_nm": 520, "reflectance_percent": 41}, "interband_ε2": {"0.5 eV": 0.43, "0.75 eV": 0.49, "1 eV": 2.3, "1.25 eV": 9.9, "1.5 eV": 14, "2 eV": 16, "3 eV": 17, "5 eV": 6.2}, "colour_CIELAB": {"L*": 72, "a*": 2, "b*": 0, "C*": 2}, "sunlight_absorbed_by_an_opaque_piece_percent": 57, "daylight_through_a_10_nm_film_percent": 28, "width_of_hyperbolic_range_eV": 0.0, "absorption_of_a_small_sphere_in_water_um2_per_um3": {"400 to 700 nm": 9.9, "700 to 1350 nm": 2.5}, "mean_interband_ε2_from_800_to_2500_nm": 5.5}, "ground_state": {"method": "r²SCAN", "program": "dft", "energy_above_hull_meV_per_atom": 0, "magnetic_order": "none"}, "notes_on_the_results": {"notes": ["In this method it is a semimetal, whose few free carriers depend on how the Fermi level is smeared. Their plasma energy comes out about 0.8 eV (0.8 across c and 0.7 along c), which is too rough to count as a value, and the plasmon gets none either.", "Up to 8 eV, the mean ε₂ of the transitions between bands has local peaks of 17 at 2.1 eV and 20 at 3.2 eV. It first reaches 1 at 0.87 eV.", "The absorption of a small sphere of it in water has no strong, clear peak between 0.5 and 5 eV, but rises to 75 μm² per μm³ by 5 eV. The sphere's plasmon needs ε₁ near −3.5 and a small ε₂.", "From 3.30 eV to 3.65 eV, ε₁ is negative for one polarisation and positive for another. But to count as hyperbolic it has to be larger in size than ε₂ in both, and no such range is 0.05 eV wide. Within that stretch it comes nearest at 3.48 eV, where ε is −3.4 + 17i across c and 3.6 + 18i along c.", "The remaining notes are on the crystal's structure and ground state.", "The ground state's bands, in r²SCAN, touch or overlap only slightly, and that functional can close a real gap."]}, "run_times": {"this_property": ["r²SCAN single point with independent-particle optics (7 atoms, 400 k-points, 51 empty bands): 4.8 min on 4 vCPUs (AMD EPYC)."]}}